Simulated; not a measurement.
{"formula": "NiSiP2", "space_group": "P-4m2", "property": "band gap", "method": {"name": "HSE06, without phonons or spin–orbit coupling", "program": "our DFT code", "known_error": "In our tests HSE06 closed several narrow gaps, of up to 0.3 eV, and an optical one of 0.75 eV. A zero can also be false where the real crystal has a lower symmetry."}, "structure": {"cell": {"a": 3.482, "c": 5.508}, "sites": [["Ni", "1a", 0, 0, 0], ["Si", "1c", 0.5, 0.5, 0.5], ["P", "2g", 0, 0.5, 0.2413]], "relaxed_in": "r²SCAN", "starting_structure": "a calculated one from the Alexandria database"}, "values": {"band_gap_eV": 0.0}, "ground_state": {"method": "r²SCAN", "program": "our DFT code", "energy_above_hull_meV_per_atom": 56, "band_gap_eV": 0.0, "magnetic_order": "none"}, "repeats": [{"of": "relaxation and ground state", "report": ["VASP relaxed NiSiP₂ again in r²SCAN, from our DFT code's structure but with its own starting spins, with VASP's own PAW files and energies of the elements. Our DFT code's values are in brackets.", "It has space group P-4m2, with a = 3.481 Å (3.482 Å), c = 5.504 Å (5.508 Å), and no atom shifted by more than 0.002 Å within the cell.", "Formation energy: −0.312 eV per atom (−0.316).", "Volume: 16.67 Å³ per atom (16.69).", "Gap in HSE06: 0.00 eV (0.00).", "Gap in r²SCAN: 0.00 eV (0.00)."], "run_times": {"this_calculation": ["The learned potential PET-OMat, finite-difference Hessian to precondition DFT's relaxation, 2 runs (4 atoms): 7 to 8 s each on 4 vCPUs (AMD EPYC).", "Our DFT code, HSE06 single point with band energies (4 atoms, 75 k-points, bands at 3 k-points): 10 s on 16 vCPUs (Intel Xeon)."]}}], "run_times": {"this_property": ["Our DFT code, HSE06 single point with band energies (4 atoms, 216 k-points, bands at 4 k-points): 13 s on 16 vCPUs (Intel Xeon)."]}}